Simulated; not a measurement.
{"formula": "LaPdBi", "space_group": "F-43m", "property": "doping limits", "method": {"name": "r²SCAN+rVV10 supercells of the charged native defects, at one k-point, corrected for their size, and set against HSE06's band edges", "program": "VASP 6.6.1, with our DFT code for the band edges and the permittivity, and pydefect 0.10.1 for the correction", "known_error": "Where two crystals' limits differed by 0.75 eV or more, the one with the lower value had reached the higher measured carrier density in 26 of 26 p-type pairs, mostly against three oxides, and 36 of 47 n-type ones, and in wide gaps the limits can be too hopeful by 0.7 eV or more."}, "notes": ["A limit is the Fermi level at which the first of these native defects costs nothing, and says nothing of whether a dopant dissolves or is shallow.", "The remaining notes are on the crystal's structure and ground state.", "The ground state's two gaps alone don't show whether spin–orbit coupling has inverted the bands.", "Without spin–orbit coupling, the gap in r²SCAN+rVV10 of a compound of Pb, Bi or Po can be far wider than the real one, as it is in PbTe and Bi₂Te₃.", "With spin–orbit coupling a gap in r²SCAN+rVV10 is usually too narrow, unless the bands are inverted, so it needn't be nearer the real one than the gap without."], "values": {"host_band_gap_eV": 0.48, "p_type_limit_above_valence_band_eV": -1.14, "n_type_limit_below_conduction_band_eV": -0.94, "growth_for_these_limits": "the best for each doping"}, "structure": {"cell": {"a": 6.888}, "sites": [["La", "4a", 0, 0, 0], ["Pd", "4c", 0.25, 0.25, 0.25], ["Bi", "4b", 0.5, 0.5, 0.5]], "relaxed_in": "r²SCAN+rVV10", "starting_structure": "a calculated one from the Materials Project"}, "ground_state": {"method": "r²SCAN+rVV10", "program": "our DFT code", "energy_above_hull_meV_per_atom": 0, "magnetic_order": "none"}, "notes_on_the_results": {"notes": ["The limits are from vacancies of La, Pd and Bi; interstitial La, Pd and Bi; the antisites La on Pd, La on Bi, Pd on La, Pd on Bi, Bi on La and Bi on Pd. Net charges are in brackets, with any spin. The elements' usual charges are no guide here, so each is taken with its electrons paired at growing charges of both signs, up to one that is too great for it, and beyond 4 only as far as its ions' full charges lead. One that involves only La keeps its usual charge, though. Unpaired electrons are tried where one of those states has a level for them. A listed state needn't be the defect's stable one anywhere in the gap, and at a high charge may include carriers that the host traps beside it. A defect that rebuilds its bonds in a way that wasn't calculated may cost less, which would make a limit too hopeful. The supercell has 48 atoms, and its images lie 11.9 Å apart. There, at one mean-value k-point, away from Γ, VASP relaxed 103 defect structures with PBEsol, and then, with r²SCAN+rVV10, each defect's best at each charge that it held. A relaxation stops, often at its first step in the second functional, once it is predicted to gain under 4 meV more in the first or 8 meV in the second, and that gain is counted. One that runs out of steps may have up to 50 meV left. The size correction (after Kumagai and Oba) uses a static permittivity of 21.", "Aligned by the mean electrostatic potential, HSE06's valence-band top lies 0.10 eV below r²SCAN+rVV10's, and its conduction-band bottom 0.02 eV above r²SCAN+rVV10's, whose gap is 0.36 eV with the supercell's settings. These values leave out spin–orbit coupling, which narrows the ground state's gap by 0.19 eV. The chemical potentials are bounded by the crystal's competing phases, calculated in our DFT code with r²SCAN+rVV10 at 0 K. Any lower form of its own formula is ignored.", "p-type limit: −1.14 eV, counted from the valence-band top into the gap, and so inside the band. Only with the Fermi level there would interstitial La (3+), Bi on Pd (4+, spin 1/2) and interstitial Bi (3+) cost nothing. This is in the growth that favours p-type doping most, with chemical potentials, counted from the elements at 0 K, of −2.59 eV for La, −0.23 eV for Pd and −0.47 eV for Bi, in equilibrium with solid LaPd₃ from the Materials Project.", "In that growth, with the Fermi level at the valence-band top, the formation energies, in the order in which the donors would pin it, are 3.43 eV for interstitial La (3+), 4.57 eV for Bi on Pd (4+, spin 1/2), 3.44 eV for interstitial Bi (3+), 4.00 eV for Bi on Pd (3+), 4.05 eV for the Bi vacancy (3+), 4.13 eV for Pd on La (3+), 6.29 eV for La on Bi (4+), 3.34 eV for the Bi vacancy (2+, spin 1/2), 3.38 eV for interstitial Bi (2+, spin 1/2), 3.44 eV for Pd on La (2+, spin 1/2), 5.66 eV for La on Bi (3+, spin 1/2), 3.89 eV for Bi on Pd (2+, spin 1/2), 2.05 eV for Pd on Bi (+), 6.19 eV for La on Pd (3+), 5.41 eV for La on Bi (2+), 2.88 eV for Pd on La (+), 3.39 eV for interstitial Bi (+), 3.63 eV for Bi on Pd (+), 5.48 eV for La on Bi (+, spin 1/2) and 5.86 eV for La on Pd (+). Where a defect costs more at a greater charge, by these energies it never takes that charge with the Fermi level in the gap. Interstitial La (3+) has 4 Bi at 3.10 Å, 4 La at 3.16 Å and 6 Pd at 3.37 Å.", "n-type limit: −0.94 eV, counted from the conduction-band bottom into the gap, and so inside the band. Only with the Fermi level there would the La vacancy (3−) cost nothing. This is in the growth that favours n-type doping most, with chemical potentials, counted from the elements at 0 K, of −1.26 eV for La, −0.67 eV for Pd and −1.35 eV for Bi, in equilibrium with solid LaBi from the Materials Project and solid LaPd₃ from the Materials Project.", "In that growth, with the Fermi level at the conduction-band bottom, the formation energies, in the order in which the acceptors would pin it, are 2.83 eV for the La vacancy (3−), 3.19 eV for Pd on La (3−), 3.27 eV for the La vacancy (2−, spin 1/2), 3.30 eV for Pd on La (2−, spin 1/2), 1.72 eV for Pd on Bi (−, spin 1), 3.46 eV for La on Bi (2−), 3.41 eV for La on Bi (−, spin 1/2), 3.61 eV for La on Pd (−), 3.72 eV for Pd on La (−, spin 1) and 4.31 eV for Bi on Pd (−). Where a defect costs more at a greater charge, by these energies it never takes that charge with the Fermi level in the gap. Around the La vacancy (3−), its 4 nearest Pd (at first 2.98 Å away) move about 0.1 Å outwards, and its 6 nearest Bi (at first 3.44 Å away) move about 0.1 Å inwards.", "The Pd vacancy (2+), the Pd vacancy (+), interstitial Pd (2+), interstitial Pd (+), La on Bi (6+), La on Bi (5+), Pd on Bi (3+), Pd on Bi (2+), Bi on La (2+) and Bi on La (+) are left out, since each doesn't hold that charge here, and takes electrons from the valence band or from distant atoms. The Bi vacancy (+), the Pd vacancy (2−), the Pd vacancy (−), the Bi vacancy (−), interstitial Pd (2−), interstitial Pd (−), interstitial Bi (−), La on Pd (3−), La on Pd (2−), La on Bi (4−), La on Bi (3−), Pd on Bi (3−), Pd on Bi (2−), Bi on La (2−), Bi on La (−), Bi on Pd (3−) and Bi on Pd (2−) are left out, since each doesn't hold that charge here, and gives electrons to the conduction band or to distant atoms. Whether a defect holds a charge was tested only in PBEsol or r²SCAN, so a state that is left out might be held with the Fermi level between r²SCAN's band edge and HSE06's. The p-type limit lies beyond r²SCAN's own band edge, so such a state could pin the Fermi level sooner. A hole or an electron in a wide orbital that is made of a band's own states is taken to move with that band's edge from r²SCAN to HSE06. The formation energies above include that change, which is 0.19 eV for the Bi vacancy (3+), 0.04 eV for interstitial Bi (+), 0.02 eV for interstitial Bi (2+, spin 1/2), 0.19 eV for La on Bi (4+), 0.04 eV for La on Bi (+, spin 1/2), 0.38 eV for Pd on La (+), 0.57 eV for Pd on La (3+), 0.48 eV for Pd on La (2+, spin 1/2), 0.02 eV for Bi on Pd (2+, spin 1/2), 0.10 eV for Bi on Pd (4+, spin 1/2), 0.10 eV for the La vacancy (2−, spin 1/2), 0.09 eV for La on Bi (2−), 0.09 eV for La on Bi (−, spin 1/2), 0.10 eV for Pd on La (−, spin 1), 0.02 eV for Pd on Bi (−, spin 1) and 0.04 eV for Bi on Pd (−). Far inside a band, a charge state that wasn't calculated can form first. So may one that the defect doesn't hold at the band's edge. Such a limit can therefore be too hopeful, by up to about 1 eV."]}, "run_times": {"this_property": ["Our DFT code, r²SCAN single point, 2 runs (3 atoms): 5 s (5×5×5 k-mesh) and 5 s (8×8×8 k-mesh) on 4 vCPUs (AMD EPYC).", "Our DFT code, r²SCAN single point with band energies, 2 runs (3 atoms, 7×7×7 k-mesh): 4 s (bands at 8 k-points) and 7 s (bands at 69 k-points) on 4 vCPUs (AMD EPYC).", "Our DFT code, HSE06 single point with band energies (3 atoms, 6×6×6 k-mesh, bands at 1 k-point): 10 s on 16 vCPUs (AMD EPYC).", "Our DFT code, r²SCAN single point with band energies (3 atoms, 6×6×6 k-mesh, bands at 4 k-points): 3 s on 4 vCPUs (Intel Xeon).", "Our DFT code, r²SCAN DFPT Γ-point phonons, permittivity and Born charges with their ground state (3 atoms, 8×8×8 k-mesh, 12×12×12 k-mesh for the density and further k-points of its own for the field's response): 52 s on 4 vCPUs (Intel Xeon).", "pydefect, finite-size charge corrections, 141 runs: 1 to 3 s each on 4 vCPUs, summing to 5.8 min.", "Its runs, timed or not, include those on the perfect crystal, and any on an element, but not those behind its hull of competing phases."]}}